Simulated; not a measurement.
{"formula": "CdGa4P4S", "space_group": "R3m", "property": "point defect", "of": {"defect": "C on P's site", "site": ["P", "3a", 0, 0, 0.2459]}, "method": {"name": "r²SCAN supercell at one k-point, searched from several starting structures in PBEsol, corrected for its size, and set against HSE06's band edges", "program": "VASP 6.6.1, with our DFT code for the band edges and the permittivity, and pydefect 0.10.1 for the correction", "known_error": "Twenty-four acceptors' levels were 0.26 eV from measured ones on average, and mostly too deep; formation energies were 0.5 eV off for Schottky and Frenkel pairs, nearly all in halides, and a like calculation of neutral oxygen vacancies was 0.8 eV off."}, "notes": ["Only the nearest neighbours are listed, so longer bonds may be left out.", "The remaining notes are on the crystal's structure and ground state.", "The gap in r²SCAN is typically 20 to 30% too narrow, by our tests."], "caution": "Some of these results are doubtful; see the notes after them.", "values": {"host_band_gap_eV": 2.36, "stable_charges": [0, -1], "transition_levels": [{"charges": "0/-1", "above_valence_band_eV": 0.06, "below_conduction_band_eV": 2.3, "kind": "shallow acceptor"}], "formation_energy_with_fermi_level_at_valence_band_top_eV": {"0": 2.16, "-1": 2.22}, "formation_energy_with_fermi_level_in_mid_gap_eV": 1.04, "growth_for_these_energies": {"favours_the_defect": "most", "chemical_potentials_from_elements_at_0_K_eV": {"C": 0.0, "P": -1.05}, "in_equilibrium_with": ["the phases into which the crystal would decompose, in its place", "elemental C", "elemental Ga", "solid GaP from the Materials Project"]}}, "structure": {"cell": {"a": 3.885, "c": 48.454}, "sites": [["Cd", "3a", 0, 0, 0], ["Ga", "3a", 0, 0, 0.1969], ["Ga", "3a", 0, 0, 0.4007], ["Ga", "3a", 0, 0, 0.5947], ["Ga", "3a", 0, 0, 0.7988], ["P", "3a", 0, 0, 0.0516], ["P", "3a", 0, 0, 0.2459], ["P", "3a", 0, 0, 0.4497], ["P", "3a", 0, 0, 0.8478], ["S", "3a", 0, 0, 0.6421]], "relaxed_in": "r²SCAN", "starting_structure": "a calculated one, made by putting other elements into a structure from the Materials Project or the Crystallography Open Database and relaxing it with the learned potential PET-OMat"}, "ground_state": {"method": "r²SCAN", "program": "our DFT code", "energy_above_hull_meV_per_atom": 21, "magnetic_order": "none"}, "notes_on_the_results": {"notes": ["Charges from +1 to −1 were calculated, in a supercell of 70 atoms whose images lie 10.3 Å apart. There, at one mean-value k-point, away from Γ, VASP relaxed twelve defect structures with PBEsol, and then, with r²SCAN, the best at each charge that the defect held. A relaxation stops, often at its first step in the second functional, once it is predicted to gain under 4 meV more in the first or 8 meV in the second, and that gain is counted. One that runs out of steps may have up to 50 meV left. The size correction (after Kumagai and Oba) uses a static permittivity of 11.1 to 11.2 by axis. Of three sites it is on the one that is lowest at a charge of −1, by 0.23 and 0.70 eV in PBEsol. Its other charges were started only there, and on another site its levels may differ. Of the four sites that P has, only three were calculated.", "Aligned by the mean electrostatic potential, HSE06's valence-band top lies 0.25 eV below r²SCAN's, and its conduction-band bottom 0.20 eV above r²SCAN's, whose gap is 1.91 eV with the supercell's settings. Unless it is said below, a deep level stays put while those edges move, so its depth changes by that edge's shift.", "The level (0/−1) is shallow: no deeper state of its hole was found by a search that began in PBEsol, and a hydrogen-like model with a calculated band mass of 0.54 free-electron masses binds it by roughly 0.059 eV.", "At a charge of −1, it has 4 Ga at 2.04 Å, where P had 4 Ga at 2.37 Å.", "These energies put the crystal 21 meV per atom above its competing phases of other formulas, which is within the functional's error, so it is taken as level with them, which narrows the chemical potentials' range or fixes them.", "With the Fermi level at the valence-band top, the formation energy is 3.64 eV at a charge of +1. By these runs that charge is never stable, and in a larger cell the defect may not keep it.", "With the Fermi level less than 0.14 eV below the conduction-band bottom its energy is below zero, so it would form until it had pushed the Fermi level back."]}, "run_times": {"this_property": ["Our DFT code, r²SCAN single point (10 atoms, 49 k-points): 6 s on 4 vCPUs (Intel Xeon Platinum 8375C).", "Our DFT code, HSE06 single point with band energies (10 atoms, 49 k-points, bands at 1 k-point): 39 s on 16 vCPUs (AMD EPYC).", "Our DFT code, r²SCAN single point with band energies (10 atoms, 121 k-points, bands at 4 k-points): 23 s on 4 vCPUs (Intel Xeon Platinum 8259CL).", "Our DFT code, r²SCAN DFPT Γ-point phonons, permittivity and Born charges with their ground state (10 atoms, 100 k-points, 675-point k-mesh for the density and further k-points of its own for the field's response): 76 s on 16 vCPUs (Intel Xeon).", "pydefect, finite-size charge corrections, 11 runs: 2 to 3 s each on 4 vCPUs (AMD EPYC), summing to 32 s.", "Its runs, timed or not, include those on the perfect crystal, and any on an element, but not those behind its hull of competing phases."]}}